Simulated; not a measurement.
{"formula": "La2NiSi3", "space_group": "Fmmm", "property": "electric field gradients and quadrupole couplings", "method": {"name": "r²SCAN", "program": "our DFT code", "known_error": "In our tests on 74 crystals, 83 quadrupole couplings of various elements lay typically 10% from the measured ones, and within 25% four times in five, though small ones can be far off."}, "notes": ["The gradients are for atoms at rest. Vzz is the tensor's principal value of largest size. A coupling is the size of eQVzz/h, for the isotope's tabulated quadrupole moment Q (Stone, IAEA, INDC(NDS)-0833, 2021). A site's number counts its element's sites in the structure's order.", "The gradient at Ni is less sure than the known error says. In our repeats of gradients over 0.3 × 10²¹ V/m² that passed our other checks, our DFT code's and VASP's sizes differed by over a quarter at 17 of 48 sites of Ni and 12 of 44 of Ir, against 4% of all others."], "caution": "Some of these results are doubtful; see the notes after them.", "structure": {"cell": {"a": 8.128, "b": 8.872, "c": 14.06}, "sites": [["La", "8f", 0.25, 0.25, 0.25], ["La", "8h", 0, 0.2464, 0], ["Ni", "8i", 0, 0, 0.3333], ["Si", "8i", 0, 0, 0.1712], ["Si", "16n", 0.2423, 0, 0.4144]], "relaxed_in": "r²SCAN", "starting_structure": "a calculated one from the Alexandria database"}, "values": {"sites": {"La1": {"Vzz_1e21_V_per_m2": -3.05, "asymmetry": 0.61, "Vzz_axis": "along b", "isotope": "139La", "quadrupole_coupling_size_MHz": 15.2, "highest_NQR_line_MHz": 3.12}, "La2": {"Vzz_1e21_V_per_m2": 1.01, "asymmetry": 0.4, "Vzz_axis": "along a", "isotope": "139La", "quadrupole_coupling_size_MHz": 5.02, "highest_NQR_line_MHz": 1.06}, "Ni": {"Vzz_1e21_V_per_m2": 3.09, "asymmetry": 0.03, "isotope": "61Ni", "quadrupole_coupling_size_MHz": 12.1, "highest_NQR_line_MHz": 6.06}, "Si1": {"Vzz_1e21_V_per_m2": 2.59, "asymmetry": 0.06}, "Si2": {"Vzz_1e21_V_per_m2": 2.59, "asymmetry": 0.15}}}, "ground_state": {"method": "r²SCAN", "program": "our DFT code", "energy_above_hull_meV_per_atom": 6, "magnetic_order": "none"}, "notes_on_the_results": {"notes": ["At Ni, Si1 and Si2, a coarser mesh of k-points may change the gradient by up to a quarter, or by 0.04 × 10²¹ V/m² where it is small.", "The remaining notes are on the crystal's structure and ground state.", "The crystal lies 6 meV per atom above another structure of this formula, one built by analogy with a form of La₂RhSi₃, in space group P6/mmm."]}, "run_times": {"this_property": ["Our DFT code, r²SCAN single point with electric field gradients, 2 runs (12 atoms): 11 s (360 k-points) and 13 s (768 k-points) on 16 vCPUs (AMD EPYC)."]}}